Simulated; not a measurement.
{"formula": "KTaP2O6(P2O7)", "space_group": "P2_12_12_1", "property": "point defect", "of": {"defect": "Tm on K's site"}, "method": {"name": "HSE06 supercell at one k-point, with the atoms held where r²SCAN left them after a search in PBEsol, and corrected for its size, with the 4f electrons of Tm held in the core, as many as Tm³⁺ has", "program": "VASP 6.6.1, with our DFT code for the band gap and the permittivities, and pydefect 0.10.1 for the correction", "known_error": "This sort of defect wasn't checked systematically, but donors' levels deeper than 0.1 eV were 0.3 eV from measured ones on average, and anion vacancies' 0.5 eV; any level at which the 4f shell of Tm gains or loses an electron is missing, and so is any charge that needs one."}, "notes": ["Charges from +2 to 0 were calculated, in a supercell of 152 atoms whose images lie 11.0 Å apart. There, at one mean-value k-point, away from Γ, VASP relaxed ten defect structures with PBEsol, and then, with r²SCAN, the best at each charge that the defect held. A relaxation stops, often at its first step in the second functional, once it is predicted to gain under 4 meV more in the first or 8 meV in the second, and that gain is counted. One that runs out of steps may have up to 50 meV left. The size correction (after Kumagai and Oba) uses a static permittivity of 6.5 to 8.0 by axis.", "The 4f electrons of Tm are held in the core, so any band edge, level or trapping that they would bring is left out.", "Only the nearest neighbours are listed, so longer bonds may be left out.", "In such a compound of Ta, HSE06's gap may be too wide as well as too narrow, and the levels' depths err with it.", "The remaining notes are on the crystal's structure and ground state.", "In a wide-gap oxide of Ti, V, Nb, Ta, Mo or W, the gap in r²SCAN is typically 0 to 15% below the measured edge of absorption, by our tests.", "With spin–orbit coupling a gap in r²SCAN is usually too narrow, so it needn't be nearer the real one than the gap without."], "caution": "Some of these results are doubtful; see the notes after them.", "values": {"host_band_gap_eV": 5.43, "stable_charges": [2, 1, 0], "further_charges_may_be_stable": true, "transition_levels": [{"charges": "+2/+1", "above_valence_band_eV": 4.52, "below_conduction_band_eV": 0.91}, {"charges": "+1/0", "above_valence_band_eV": null, "below_conduction_band_eV": null}]}, "structure": {"cell": {"a": 7.072, "b": 8.453, "c": 17.972}, "sites": [["K", "4a", 0.2402, 0.2006, 0.024], ["Ta", "4a", 0.2273, 0.7812, 0.7906], ["P", "4a", 0.0587, 0.7868, 0.073], ["P", "4a", 0.0803, 0.3921, 0.5729], ["P", "4a", 0.0992, 0.8418, 0.3207], ["P", "4a", 0.0984, 0.4005, 0.8344], ["O", "4a", 0.0083, 0.2688, 0.5119], ["O", "4a", 0.0052, 0.8328, 0.8542], ["O", "4a", 0.042, 0.557, 0.5543], ["O", "4a", 0.0523, 0.8414, 0.4], ["O", "4a", 0.0683, 0.3005, 0.2317], ["O", "4a", 0.0833, 0.8321, 0.7022], ["O", "4a", 0.0989, 0.399, 0.9158], ["O", "4a", 0.1168, 0.2394, 0.3828], ["O", "4a", 0.1346, 0.563, 0.7976], ["O", "4a", 0.15, 0.9361, 0.0919], ["O", "4a", 0.185, 0.9974, 0.2905], ["O", "4a", 0.1978, 0.6384, 0.0787], ["O", "4a", 0.2436, 0.7075, 0.2961]], "relaxed_in": "r²SCAN", "starting_structure": "a calculated one from the Materials Project"}, "ground_state": {"method": "r²SCAN", "program": "our DFT code", "energy_above_hull_meV_per_atom": 0, "magnetic_order": "none"}, "notes_on_the_results": {"notes": ["VASP then ran HSE06 on two of the defect's structures and on the perfect cell, with the atoms held. Those are the states that were stable in r²SCAN or might become so, and the hybrid hasn't tested any other charge. The valence-band top is the perfect cell's highest level, moved by r²SCAN's step from its k-point to the true top, and the gap of 5.4 eV is HSE06's by our DFT code. These values leave out spin–orbit coupling, which narrows the ground state's gap by 0.11 eV.", "As the Fermi level rises through the gap, the defect's charge goes from +2 to +1, then 0. (+2/+1) lies 4.52 eV above the valence-band top and 0.91 eV below the conduction-band bottom. (+1/0) isn't settled: at a charge of 0, a further electron may well be held like the one before it, but this method can't show by how much. It isn't known whether the defect can turn negative.", "Counting from the valence-band top, the study from r²SCAN's energies, in the same gap, has (+2/+1) at 3.79 eV; (+1/0) not settled. That study's energy at a charge of +1 isn't plain r²SCAN's, whose self-interaction tends to spread a carrier. The trapped electron's energy is taken from its orbital, as calculated in the same structure without that carrier.", "At a charge of +2, it has 7 O at 2.24 to 2.40 Å, where K had 7 O at 2.62 to 2.88 Å. At a charge of +1, with one unpaired electron and 93% of the atoms' spin on one Ta, it has 7 O at 2.25 to 2.44 Å, where K had 7 O at 2.62 to 2.88 Å, and 2 O atoms have moved 0.6 to 0.7 Å towards the defect's site.", "With self-interaction taken out, the study in r²SCAN traps an electron 1.65 eV from the conduction-band bottom, at a charge of +1. Methods can differ by half an eV or more on such a carrier, even on one structure.", "The remaining notes are on the crystal's structure and ground state.", "The ground state's band edges weren't searched for again with spin–orbit coupling, so its gap with that may be too wide."]}, "run_times": {"this_property": ["Our DFT code, HSE06 single point with band energies (76 atoms, 9 k-points, bands at 1 k-point): 7.1 min on 32 vCPUs (AMD EPYC).", "Our DFT code, r²SCAN single point with band energies (76 atoms, 16 k-points, bands at 4 k-points): 94 s on 16 vCPUs (Intel Xeon).", "Our DFT code, r²SCAN DFPT Γ-point phonons, permittivity and Born charges with their ground state (76 atoms, 8 k-points, further k-points of its own for the field's response): 23 min on 16 vCPUs (Intel Xeon).", "pydefect, finite-size charge corrections, 16 runs: 2 to 3 s each on 4 vCPUs, summing to 38 s.", "Its runs, timed or not, include those on the perfect crystal, and the semilocal search for the defect's structures."]}}